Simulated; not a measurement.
{"formula": "SrInP", "space_group": "P4/nmm", "property": "relaxed structure and formation energy", "method": {"name": "r²SCAN+rVV10", "program": "dft", "known_error": "On compounds with a large volume per atom in our tests, it missed measured formation enthalpies by 0.06 eV per atom and volumes by 1.7% on average. Its competing phases and elements may have used any of our builds. Put on one zero, their energies agreed within 0.13 meV per atom in nine of ten, but about one magnetic run in fifty ended in another state."}, "notes": ["A learned potential took the relaxation's first steps, and DFT finished it. No distortion of lower symmetry was looked for, except any that an order of spins or orbitals brings, so the crystal may be unstable against one.", "The hull is built from a list of measured and predicted phases of these elements, in the same method. Most of those were relaxed by a learned potential and then loosely by DFT, which in a few left the potential's cell as it was.", "The states at the Fermi level are averaged over about 0.1 eV.", "The formation energy is relative to fcc Sr (ferromagnetic in r²SCAN+rVV10, unlike the real metal; the moments lower that metal by about 8 meV per Sr atom), fcc In and black P (measured enthalpies usually start from red P or else from white P, which lies higher).", "Our list of phases has no other structure of this formula, so none was compared."], "values": {"formation_energy_eV_per_atom": -0.876, "energy_above_hull_meV_per_atom": 54, "cohesive_energy_eV_per_atom": 3.59, "band_gap_eV": 0.0, "states_at_fermi_level_per_eV_per_atom": 0.21, "unenhanced_sommerfeld_coefficient_mJ_per_K2_per_mol_of_atoms": 0.49, "density_g_per_cm3": 4.52, "volume_Å3_per_atom": 28.58, "magnetic_order": "none", "dimensions_of_bonding": 3, "is_polar": false, "nearest_neighbours_Å": {"In–P": 2.45, "Sr–P": 3.06}, "neighbours": {"Sr": "5 P at 3.06 Å [SrP₅ square pyramid]", "In": "1 P at 2.45 Å", "P": "1 In at 2.45 Å and 5 Sr at 3.06 Å [PInSr₅ octahedron]"}, "shortest_distances_of_other_pairs_Å": {"In–In": 3.26, "Sr–In": 3.66}, "lowest_mixture_of_other_formulas": [{"formula": "Sr3InP3", "space_group": "Pnma", "share_of_atoms": 0.467, "formation_energy_eV_per_atom": -1.168, "structure_is_from": "the Materials Project"}, {"formula": "SrIn2P2", "space_group": "P6_3/mmc", "share_of_atoms": 0.333, "formation_energy_eV_per_atom": -0.781, "structure_is_from": "the Materials Project"}, {"formula": "SrIn2", "space_group": "P6_3/mmc", "share_of_atoms": 0.2, "formation_energy_eV_per_atom": -0.626, "structure_is_from": "the Materials Project"}], "energy_above_that_mixture_meV_per_atom": 54}, "structure": {"origin_choice": 2, "cell": {"a": 4.324, "c": 9.171}, "sites": [["Sr", "2c", 0.25, 0.25, 0.1623], ["In", "2c", 0.25, 0.25, 0.5612], ["P", "2c", 0.25, 0.25, 0.8285]], "relaxed_in": "r²SCAN+rVV10", "before_relaxation": {"source": "a calculated one from the Alexandria database", "space_group": "P4/nmm", "origin_choice": 2, "cell": {"a": 4.354, "c": 9.27}, "sites": [["Sr", "2c", 0.25, 0.25, 0.1615], ["In", "2c", 0.25, 0.25, 0.5628], ["P", "2c", 0.25, 0.25, 0.8303]]}}, "notes_on_the_results": {"notes": ["Through its 5 P, Sr shares edges with 8 Sr, and corners with 4 Sr (Sr–P–Sr 177°). That count leaves out In.", "The strongest bonds, judged by their lengths, form a three-dimensional network only if contacts that aren't among the listed neighbours are counted too, of which the shortest is Sr–In at 3.66 Å.", "The relaxed crystal is itself among the listed phases, one from Alexandria.", "No moments survive from a start with parallel spins."]}, "run_times": {"relaxation_and_ground_state": ["The learned potential PET-MAD, first guess at the structure, which DFT may not use (6 atoms): 9 s on 4 vCPUs (AMD EPYC).", "r²SCAN+rVV10 single point, 3 runs (6 atoms): from 5 s (192 k-points, light settings) to 23 s (512 k-points) on 4 vCPUs, summing to 34 s.", "r²SCAN+rVV10 single point (6 atoms, 192 k-points, spin-polarised, light settings): 4 s on 16 vCPUs (AMD EPYC).", "r²SCAN+rVV10 relaxation (6 atoms, 216 k-points, 6 steps): 13 s on 4 vCPUs (Intel Xeon Platinum 8488C).", "r²SCAN+rVV10 single point with band energies (6 atoms, 294 k-points, bands at 144 k-points): 9 s on 4 vCPUs (Intel Xeon 6975P-C).", "Together these used 5.4 vCPU-minutes."]}}